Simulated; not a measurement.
{"formula": "MnRu6Si5", "space_group": "Cmmm", "property": "Mössbauer parameters", "of": {"nucleus": "99Ru"}, "method": {"name": "r²SCAN", "program": "dft", "known_error": "In our tests its isomer shifts missed 11 measured ones by 0.06 mm/s on average, of a range of 1.9."}, "notes": ["The parameters are for atoms at rest. Velocities are for the γ ray of 89.4 keV. The coupling is eQVzz, for the excited level's tabulated quadrupole moment Q of +231 mb (Stone, IAEA, INDC(NDS)-0833, 2021). A site's number counts its element's sites in the structure's order.", "The hyperfine field rests on the calculated magnetic order, leaves out its orbital and dipolar parts, which can be as large, and isn't given as a value. In our tests on two oxides, with parallel spins, it was 0.9 and 2.9 times the measured one.", "The isomer shift is against Ru metal, from the density at the nucleus by a straight line that is fitted to the measured shifts of 11 sites. Four of those are complex ions, which we calculated in salts of our own choice. We haven't compared this nucleus's calculated couplings with measured ones.", "The gradients are those of the magnetic state, whose order, uneven filling of the orbitals or slight distortion can give a site a gradient or an asymmetry that the structure's symmetry forbids.", "Where the asymmetry is near 1, the signs and Vzz's axis say little.", "The remaining notes are on the crystal's structure and ground state.", "r²SCAN can give a metal moments that are too large, or that the real one lacks, and can choose the wrong order."], "structure": {"cell": {"a": 4.127, "b": 12.423, "c": 5.845}, "sites": [["Mn", "2a", 0, 0, 0], ["Ru", "4l", 0, 0.5, 0.2602], ["Ru", "8n", 0, 0.17, 0.2533], ["Si", "2d", 0, 0, 0.5], ["Si", "4i", 0, 0.3377, 0], ["Si", "4j", 0, 0.3323, 0.5]], "relaxed_in": "r²SCAN", "starting_structure": "a calculated one from the Alexandria database"}, "values": {"sites": {"Ru1": {"isomer_shift_mm_per_s": -0.4, "quadrupole_coupling_mm_per_s": -0.11, "Vzz_1e21_V_per_m2": -1.48, "asymmetry": 0.88, "Vzz_axis": "along a", "contact_hyperfine_field_T": null}, "Ru2": {"isomer_shift_mm_per_s": -0.43, "quadrupole_coupling_mm_per_s": 0.08, "Vzz_1e21_V_per_m2": 0.99, "asymmetry": 0.93, "Vzz_axis": "at 70° to its shortest bond (to Si)", "contact_hyperfine_field_T": null}}, "mean_isomer_shift_mm_per_s": -0.42}, "ground_state": {"method": "r²SCAN", "program": "dft", "energy_above_hull_meV_per_atom": 5, "magnetic_order": "antiferromagnetic"}, "notes_on_the_results": {"notes": ["At Ru1, a coarser mesh of k-points changes the quadrupole coupling by 0.01 mm/s.", "At Ru1 the calculation gives a contact hyperfine field of size 8.5 T.", "At Ru2, a coarser mesh of k-points changes the quadrupole coupling by 0.01 mm/s.", "At Ru2 the calculation gives a contact hyperfine field of size 3.8 T.", "By Löwdin's projections, Ru1's d orbitals hold 7.59 electrons, and dxy + dx²−y² − (dxz + dyz)/2 − dz² is −0.04, with z along the axis of Vzz; Ru2's d orbitals hold 7.59 electrons, and dxy + dx²−y² − (dxz + dyz)/2 − dz² is 0.00, with z along the axis of Vzz. These counts move charge from anions to cations, so they compare only between sites with like neighbours, and to about 0.03 electron. A positive imbalance makes Vzz more positive, but uneven p orbitals, which aren't counted, often outweigh it."]}, "run_times": {"this_property": ["r²SCAN single point with electric field gradients, 2 runs (24 atoms, spin-polarised): 37 s (288 k-points) and 61 s (640 k-points) on 16 vCPUs (AMD EPYC).", "r²SCAN single point (24 atoms, 288 k-points, spin-polarised): 46 s on 16 vCPUs (AMD EPYC).", "Together these used 38 vCPU-minutes."]}}